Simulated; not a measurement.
{"reaction": "SiF3(NEtMe) → SiF2(NEtMe) + F", "what": "Loss of F from (ethylmethylamino)trifluorosilane as a radical, in the gas", "ligands": {"NEtMe": "ethylmethylamido"}, "about": "Each species is calculated as one uncharged molecule in vacuum, in its lowest form found, whatever its form in a real solid, liquid or vapour. Molecules are chosen to fill series, and some have never been made.", "series": ["Loss of X from Si(NEtMe)X3 as a radical, in the gas", "Loss of F from SiF3Z as a radical, in the gas"], "method": {"program": "The DFT code, in Gaussian basis sets, with all electrons and scalar relativity (X2C).", "structures": "Shapes, conformers and spins were searched with the learned potential OrbMol-v2. The lowest few of each spin were then relaxed in PBE0-D3(BJ), which also gave the harmonic vibrations. That used x2c-TZVPPall on C and H, and the energies' basis on other atoms.", "energies": "Single points on those structures, each with a search for lower electronic states, in x2c-TZVPPall (quadruple zeta from K on) with added diffuse functions, and with no counterpoise correction. Open shells are unrestricted, and so is a singlet where that lowers it. Each species has the spin that is lowest in ωB97M-V, which is the main method. ωB97M(2) is a double hybrid.", "CCSD(T)": "On restricted Hartree–Fock orbitals, in x2c-TZVPPall, plus MP2's change on going to x2c-QZVPPall with added diffuse functions. Hf to Hg instead have cc-pwCVTZ-PP and cc-pwCVQZ-PP, with core potentials. The valence is correlated, with any shells just under it, and the rest is frozen. It isn't extrapolated to a complete basis.", "thermal_terms": "An ideal gas at 1 bar, of rigid rotors with PBE0-D3(BJ)'s unscaled harmonic vibrations. The entropy of modes under about 100 cm⁻¹ is damped by Grimme's formula. Only one conformer counts, so entropies and free energies of floppy molecules are rough. All the methods share these terms, and the spin–orbit shift.", "charges_and_bond_orders": "Intrinsic charges and spin populations come from the DFT code's own form of intrinsic atomic orbitals, and bond orders are Wiberg–Mayer indices in similar orbitals.", "spin_orbit_coupling": "Only degenerate radicals' first-order lowering is counted, from their PBE0 orbitals, or for a free atom from the DFT code's built-in PBE atom."}, "check_against_measurements": "On 36 measured main-group bond enthalpies (nearly all to H, halogens or alkyls, and none of them to Ga or In), ωB97M-V is off by a mean of 10 kJ/mol (3.1%), and passes the marks that were set beforehand. Its changes between like molecules are 18% off, and 40 of the 40 clear ones have the right sign. The other methods' mean errors are PBE0-D3(BJ) 4.7% on 39, r²SCAN-D4 5.4% on 39, ωB97M(2) 3.3%, CCSD(T) 3.3% on 38. Cases that the two ωB97M functionals were probably fitted to don't count for those.", "check_of_the_search": "Of 139 random reactions that were searched again, with 2.5 times the effort and other random starts, 0 of 263 species and 2 of 32 saddles came out over 4 kJ/mol lower. The largest fall in a barrier was 41 kJ/mol (13%). The reaction enthalpies moved by a mean of 0.1 kJ/mol (0.04%). That leaves out 1 whose repeat hadn't ended.", "products_less_reactants": {"enthalpy_at_298_K_kJ_per_mol": {"ωB97M-V": 679.7, "PBE0-D3(BJ)": 650.8, "r²SCAN-D4": 659.0, "ωB97M(2)": 674.7, "CCSD(T)": 682.8}, "agreement": "The 5 values agree on its sign. They span 32 kJ/mol, or 5% of ωB97M-V's.", "its_parts_kJ_per_mol": {"ωB97M-V electronic energy": 688.0, "spin–orbit shift": -1.7, "PBE0-D3(BJ) zero-point energy": -11.0, "heating to 298 K": 4.3}, "PBE0-D3(BJ)_entropy_at_298_K_J_per_mol_K": 147, "ωB97M-V_Gibbs_energy_at_1_bar_kJ_per_mol": {"298 K": 636, "500 K": 606, "700 K": 576}, "D3(BJ)_dispersion's_part_of_PBE0's_value_kJ_per_mol": 1.8}, "the_broken_bond_in_PBE0-D3(BJ)": {"ligand": "F", "distances_Å": {"Si–F": 1.582}, "bond_order": 0.67, "relaxed_force_constant_N_per_m": 556, "ligand's_intrinsic_charge_e": -0.56, "ligand's_Bader_charge_e": -0.85, "electronic_energy_to_part_the_unrelaxed_fragments_kJ_per_mol": 664, "their_relaxation_afterwards_kJ_per_mol": {"the rest": -5, "the ligand": 0}}, "ceilings_on_the_rate": {"method": "A rough ceiling, as no path was searched: the equilibrium constant, times the rate at which the two products would rejoin if every collision of hard spheres 5 Å across did so, and at most kT/h. A barrier to rejoining, a change of spin or the need to line up makes the real rate lower, perhaps by powers of ten. It's the forward rate alone, in the high-pressure limit, so a small molecule at a reactor's pressure can be far slower, and a surface far faster. The rates aren't checked against measurements, and an error of 10 kJ/mol changes one 8-fold at 300 °C. The methods share their entropies, whose error can be tenfold too, and isn't in the spread.", "200 °C": {"log10_of_the_rate_per_s": {"ωB97M-V": -57.3, "PBE0-D3(BJ)": -54.2, "r²SCAN-D4": -55.1, "ωB97M(2)": -56.8, "CCSD(T)": -57.7}, "spread_across_methods_in_powers_of_ten": 3.5, "in_ωB97M-V": {"set_by": "the products' parting", "ΔH_kJ_per_mol": 681, "log10_of_the_prefactor_of_exp(−ΔH/RT)_per_s": 17.8}}, "300 °C": {"log10_of_the_rate_per_s": {"ωB97M-V": -44.3, "PBE0-D3(BJ)": -41.6, "r²SCAN-D4": -42.4, "ωB97M(2)": -43.8, "CCSD(T)": -44.6}, "spread_across_methods_in_powers_of_ten": 2.9, "in_ωB97M-V": {"set_by": "the products' parting", "ΔH_kJ_per_mol": 681, "log10_of_the_prefactor_of_exp(−ΔH/RT)_per_s": 17.8}}, "400 °C": {"log10_of_the_rate_per_s": {"ωB97M-V": -35.1, "PBE0-D3(BJ)": -32.8, "r²SCAN-D4": -33.5, "ωB97M(2)": -34.7, "CCSD(T)": -35.3}, "spread_across_methods_in_powers_of_ten": 2.5, "in_ωB97M-V": {"set_by": "the products' parting", "ΔH_kJ_per_mol": 681, "log10_of_the_prefactor_of_exp(−ΔH/RT)_per_s": 17.8}}}, "species": [{"species": "SiF3(NEtMe)", "name": "(ethylmethylamino)trifluorosilane", "formula": "C3H8F3NSi", "spin": "singlet", "starts_relaxed": {"by the learned potential": 24, "by DFT, until clearly higher": 3}, "in_PBE0-D3(BJ)": {"bonds_to_the_centre": [{"ligand": "F", "count": 3, "distances_Å": {"Si–F": 1.577}, "bond_order": 0.68, "relaxed_force_constant_N_per_m": 570, "ligand's_intrinsic_charge_e": -0.55}, {"ligand": "NEtMe", "count": 1, "distances_Å": {"Si–N": 1.672}, "bond_order": 0.89, "relaxed_force_constant_N_per_m": 524, "ligand's_intrinsic_charge_e": -0.32}], "angles_degrees": {"F–Si–F": [105, 110], "F–Si–N": [110, 116]}, "centre's_charge_e": {"intrinsic": 1.98, "Bader": 3.29}, "dipole_moment_D": 3.0, "highest_filled_level_eV": -7.25, "orbital_gap_eV": 6.96, "zero_point_energy_kJ_per_mol": 318.1, "entropy_at_298_K_J_per_mol_K": 412, "strongest_harmonic_infrared_bands_[cm⁻¹,km/mol]": [[863, 96], [949, 160], [984, 176], [1065, 139], [1227, 94]], "atoms_Å": "Si 0.000 0.000 0.000; F 0.992 0.859 0.875; F -0.282 0.741 -1.363; F 0.813 -1.300 -0.388; C -1.558 -1.944 2.662; C -1.452 -0.482 2.263; N -1.431 -0.254 0.825; C -2.681 -0.505 0.137; H -2.474 -2.400 2.283; H -1.566 -2.040 3.749; H -0.711 -2.514 2.275; H -2.294 0.082 2.683; H -0.548 -0.047 2.695; H -2.969 -1.561 0.158; H -3.485 0.076 0.602; H -2.610 -0.196 -0.905"}}, {"species": "SiF2(NEtMe)", "name": "(ethylmethylamido)difluorosilicon", "formula": "C3H8F2NSi", "spin": "doublet", "⟨S²⟩_in_ωB97M-V": 0.752, "starts_relaxed": {"by the learned potential": 32, "by DFT, until clearly higher": 2}, "in_PBE0-D3(BJ)": {"bonds_to_the_centre": [{"ligand": "F", "count": 2, "distances_Å": {"Si–F": 1.599}, "bond_order": 0.69, "relaxed_force_constant_N_per_m": 497, "ligand's_intrinsic_charge_e": -0.56}, {"ligand": "NEtMe", "count": 1, "distances_Å": {"Si–N": 1.701}, "bond_order": 0.97, "relaxed_force_constant_N_per_m": 422, "ligand's_intrinsic_charge_e": -0.28}], "angles_degrees": {"F–Si–F": [108], "F–Si–N": [108]}, "centre's_charge_e": {"intrinsic": 1.39, "Bader": 2.43}, "centre's_intrinsic_spin_population": 0.73, "dipole_moment_D": 2.91, "highest_filled_level_eV": -6.09, "orbital_gap_eV": 3.78, "zero_point_energy_kJ_per_mol": 307.2, "entropy_at_298_K_J_per_mol_K": 400, "strongest_harmonic_infrared_bands_[cm⁻¹,km/mol]": [[835, 109], [910, 141], [1044, 92], [1224, 63], [3012, 112]], "atoms_Å": "Si 0.000 0.000 0.000; F -0.192 -0.511 -1.503; F 0.336 1.563 -0.042; C -3.042 1.399 1.890; C -1.776 0.569 2.012; N -1.484 -0.193 0.808; C -2.321 -1.353 0.588; H -3.919 0.775 1.714; H -3.215 1.959 2.811; H -2.955 2.108 1.066; H -0.932 1.232 2.219; H -1.855 -0.115 2.867; H -2.301 -2.034 1.447; H -3.359 -1.056 0.414; H -1.988 -1.900 -0.293"}}, {"species": "F", "name": "fluorine atom", "formula": "F", "smiles": "[F]", "spin": "doublet", "⟨S²⟩_in_ωB97M-V": 0.752}], "run_times": ["search over shapes, conformers and spins, with the learned potential OrbMol-v2, 2 runs (15 to 16 atoms): 27 to 35 s each on 4 vCPUs (AMD EPYC).", "PBE0-D3(BJ) relaxations and vibrations, in the DFT code, 2 runs (15 to 16 atoms): 92 s each on 8 vCPUs (AMD EPYC).", "single points in four functionals, with PBE0's charges and bond orders, in the DFT code, 2 runs (15 to 16 atoms): 65 to 89 s each on 8 vCPUs (AMD EPYC).", "PBE0-D3(BJ) relaxations and vibrations, in the DFT code (1 atoms): 4 s on 4 vCPUs (AMD EPYC).", "single points in four functionals, with PBE0's charges and bond orders, in the DFT code (1 atoms): 3 s on 4 vCPUs (AMD EPYC).", "CCSD(T) in a triple-zeta basis, and MP2 in a quadruple-zeta one, in the DFT code, 2 runs (15 to 16 atoms): 211 to 748 s each on 16 vCPUs (AMD EPYC).", "CCSD(T) in a triple-zeta basis, and MP2 in a quadruple-zeta one, in the DFT code (1 atoms): 4 s on 4 vCPUs (AMD EPYC).", "PBE0-D3(BJ) single points of the two unrelaxed fragments, in the DFT code (15 atoms): 7 s on 4 vCPUs (AMD EPYC)."]}